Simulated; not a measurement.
{"formula": "NaTiI4", "space_group": "P2/m", "property": "effective masses", "method": {"name": "r²SCAN+U+rVV10 without spin–orbit coupling or phonons, as the bare bands' conductivity masses, averaged over each edge's carriers at 300 K", "program": "The DFT code and BoltzTraP2 26.3.1"}, "notes": ["The layers lie in the ab plane.", "A carrier's mass is the harmonic mean over directions.", "The distance to the next band is the least at one k-point, among the states within 0.1 eV of the edge.", "A density-of-states mass is that of one band with both spins which would hold as many carriers.", "Spin–orbit coupling on its heavy atoms can change the masses markedly.", "The moments are held in their order, which a real crystal may have lost at 300 K. Another order, even of nearly the same energy, can halve or double a heavy mass.", "These masses can depend strongly on the U, and with the same U two codes differed by a quarter in one of our tests. Real carriers in such a crystal may hop as small polarons, which are left out.", "Coordinates of k are in the reciprocal axes of the conventional cell.", "The remaining notes are on the crystal's structure and ground state.", "In our tests on five chlorides and bromides, the gap in r²SCAN with a U was up to 1.5 eV too narrow.", "With spin–orbit coupling a gap in r²SCAN+U+rVV10 is usually too narrow, so it needn't be nearer the real one than the gap without.", "r²SCAN+U+rVV10 can choose the wrong magnetic order, or give one to a crystal that really has none.", "A U can give moments to a compound with one d electron that really has none, as it does the metal SrVO₃, and VO₂, whose ions really pair."], "caution": "Some of these results are doubtful; see the notes after them.", "structure": {"cell": {"a": 7.56, "b": 4.207, "c": 6.747, "beta": 91.91}, "sites": [["Na", "1a", 0, 0, 0], ["Ti", "1e", 0.5, 0.5, 0], ["I", "2m", 0.3568, 0, 0.2391], ["I", "2n", 0.1999, 0.5, 0.7478]], "relaxed_in": "r²SCAN+U+rVV10 (U = 1.4 eV on Ti)", "starting_structure": "a calculated one from the Alexandria database"}, "values": {"electron_mass_mₑ": 10, "electron_masses_by_direction_mₑ": {"along b": 6.8, "at 10° from [101]": 9.8, "at 16° from [10−1]": 19}, "electron_mass_within_layers_mₑ": 8.5, "electron_density_of_states_mass_mₑ": 8.0, "effective_density_of_conduction_states_at_300_K_per_cm3": 5.7e+20, "conduction_bottom_at": "near k = (0.5, 0.4, −0.5)", "distance_to_the_next_conduction_band_of_its_spin_eV": 0.0, "distance_to_the_conduction_bottom_of_the_other_spin_eV": 0.64, "hole_mass_mₑ": 2.8, "hole_masses_by_direction_mₑ": {"along b": 1.7, "along c": 2.4, "normal to the bc plane": 20}, "hole_mass_within_layers_mₑ": 3.1, "hole_density_of_states_mass_mₑ": 5.2, "effective_density_of_valence_states_at_300_K_per_cm3": 3e+20, "valence_top_at": "Γ", "distance_to_the_next_valence_band_of_its_spin_eV": 0.0, "distance_to_the_valence_top_of_the_other_spin_eV": 0.03}, "ground_state": {"method": "r²SCAN+U+rVV10", "program": "dft", "energy_above_hull_meV_per_atom": 20, "magnetic_order": "ferromagnetic", "kind_of_order_is_decided_in_this_method": false}, "notes_on_the_results": {"notes": ["HSE06 puts the conduction bottom at zone-boundary point k = (0, 0.5, 0.5), so the electrons' masses may differ from these.", "The remaining notes are on the crystal's structure and ground state.", "The crystal's relaxation moved far from the starting structure.", "The magnetic order is undecided, since the lowest states are too close to rank with confidence."], "on_the_method": {"known_error": "We have no test on magnets or on bands as narrow as its electrons', whose masses depend strongly on the functional and the U, and whose real carriers often hop as small polarons."}}, "run_times": {"this_property": ["r²SCAN+U+rVV10 single point with band energies, 7 runs (6 atoms, 200 k-points, spin-polarised): from 14 s (bands at 2 k-points) to 41 s (bands at 320 k-points) on 16 vCPUs (Intel Xeon), summing to 2.9 min.", "BoltzTraP2, band interpolation and Boltzmann transport (6 atoms, 10 bands, 645 irreducible k-points): 44 s on 4 vCPUs (AMD EPYC).", "Together these used 49 vCPU-minutes."]}}